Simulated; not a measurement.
{"formula": "Ti2Ru3Ge", "space_group": "Cmmm", "property": "electric field gradients and quadrupole couplings", "method": {"name": "r²SCAN", "program": "dft", "known_error": "In our tests on 74 crystals, 83 quadrupole couplings of various elements lay typically 10% from the measured ones, and within 25% four times in five, though small ones can be far off."}, "notes": ["The gradients are for atoms at rest. Vzz is the tensor's principal value of largest size. A coupling is the size of eQVzz/h, for the isotope's tabulated quadrupole moment Q (Stone, IAEA, INDC(NDS)-0833, 2021). A site's number counts its element's sites in the structure's order."], "caution": "Some of these results are doubtful; see the notes after them.", "structure": {"cell": {"a": 4.26, "b": 12.854, "c": 3.077}, "sites": [["Ti", "4i", 0, 0.336, 0], ["Ru", "2c", 0.5, 0, 0.5], ["Ru", "4j", 0, 0.1664, 0.5], ["Ge", "2a", 0, 0, 0]], "relaxed_in": "r²SCAN", "starting_structure": "a calculated one from the Alexandria database"}, "values": {"sites": {"Ti": {"Vzz_1e21_V_per_m2": -1.7, "asymmetry": 0.14, "Vzz_axis": "along c", "isotope": "49Ti", "quadrupole_coupling_size_MHz": 10.2, "highest_NQR_line_MHz": 2.17}, "Ru1": {"Vzz_1e21_V_per_m2": 4.3, "asymmetry": 0.49, "isotope": "101Ru", "quadrupole_coupling_size_MHz": 47.9, "highest_NQR_line_MHz": 13.8}, "Ru2": {"Vzz_1e21_V_per_m2": 2.56, "asymmetry": 0.51, "isotope": "101Ru", "quadrupole_coupling_size_MHz": 28.5, "highest_NQR_line_MHz": 8.17}, "Ge": {"Vzz_1e21_V_per_m2": 5.69, "asymmetry": 0.12, "isotope": "73Ge", "quadrupole_coupling_size_MHz": 27.0, "highest_NQR_line_MHz": 4.49}}}, "ground_state": {"method": "r²SCAN", "program": "dft", "energy_above_hull_meV_per_atom": 60, "magnetic_order": "none"}, "notes_on_the_results": {"notes": ["At Ru1, Ru2 and Ge, a coarser mesh of k-points may change the gradient by up to a quarter, or by 0.04 × 10²¹ V/m² where it is small."]}, "run_times": {"this_property": ["r²SCAN single point with electric field gradients (6 atoms, 4,800 k-points): 19 s on 16 vCPUs (AMD EPYC).", "r²SCAN single point with electric field gradients (6 atoms, 2,100 k-points): 34 s on 4 vCPUs (AMD EPYC).", "Together these used 7.3 vCPU-minutes."]}}